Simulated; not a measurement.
{"formula": "Cu4Se3Br", "space_group": "Pmn2_1", "property": "Bader charges", "method": {"name": "r²SCAN, with Bader's analysis of the density", "program": "our DFT code", "known_error": "In our tests on over 100 crystals, our DFT code's and VASP's mean charges of an element differed by 0.01 e in the median, and by about 0.3 e at most, in perchlorates, where our DFT code's match a calculation with all the electrons."}, "notes": ["A Bader charge is not an oxidation state: in a salt it's usually smaller, and in an alloy it also counts how the atoms share the space.", "Our own script averages the atoms' charges, and gives any maximum of the density on a bond between two like atoms of a non-metal or metalloid to those atoms.", "Electrons between the atoms, as in an electride, count as an atom's unless the density has a maximum there.", "The remaining notes are on the crystal's structure and ground state.", "r²SCAN binds monovalent Cu in halides too weakly against divalent Cu and the metal, by 0.3 to 0.5 eV for each Cu atom in our tests against measurement. So it makes the real CuCl, CuBr and CuI unstable, and halides with less Cu too stable."], "structure": {"cell": {"a": 7.593, "b": 6.719, "c": 6.567}, "sites": [["Cu", "2a", 0, 0.1606, 0], ["Cu", "2a", 0, 0.8104, 0.4632], ["Cu", "4b", 0.2369, 0.6578, 0.9614], ["Se", "2a", 0, 0.8284, 0.1074], ["Se", "4b", 0.2489, 0.3385, 0.1066], ["Br", "2a", 0, 0.1586, 0.6097]], "relaxed_in": "r²SCAN", "starting_structure": "a calculated one from the Alexandria database"}, "values": {"mean_charges_e": {"Cu": 0.52, "Se": -0.53, "Br": -0.5}, "mean_basin_volumes_Å3": {"Cu": 14.6, "Se": 26.8, "Br": 28.9}}, "ground_state": {"method": "r²SCAN", "program": "our DFT code", "energy_above_hull_meV_per_atom": 24, "magnetic_order": "none"}, "run_times": {"this_property": ["Our DFT code, r²SCAN single point with Bader charges (16 atoms, 256 k-points): 52 s on 16 vCPUs (Intel Xeon)."]}}